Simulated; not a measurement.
{"formula": "C6H12O6", "space_group": "P-1", "property": "spin–orbit splittings at the band edges", "method": {"name": "r²SCAN with spin–orbit coupling", "program": "dft", "known_error": "In our tests on 11 semiconductors with no atom heavier than tellurium, r²SCAN's split-off energies were typically 5% under the measured ones (in Carrier and Wei, arXiv:cond-mat/0403409), while its gaps are usually too narrow, and its spin splittings have had only one test against measurement (Sakano et al., arXiv:1205.3005)."}, "notes": ["The bands, and so the gap, were made self-consistent with spin–orbit coupling, with no atom moved.", "The crystal has an inversion, which with time reversal keeps every level twofold, so no band's spins are split.", "Coordinates of k are in the reciprocal axes of the conventional cell.", "The remaining notes are on the crystal's structure and ground state.", "In a crystal of molecules, the gap in r²SCAN+rVV10 was typically 35 to 45% narrower than by G₀W₀ in our tests."], "values": {"r²SCAN_gap_without_the_coupling_eV": 5.9, "r²SCAN_gap_with_the_coupling_eV": 5.89, "valence_top_at": "zone-boundary point k = (0.5, 0, 0)", "conduction_bottom_at": "near k = (0.08, 0.27, −0.35)", "valence_spin_splitting_meV": 0, "valence_spin_splitting_coefficient_α_eV_Å": 0, "conduction_spin_splitting_meV": 0, "conduction_spin_splitting_coefficient_α_eV_Å": 0}, "structure": {"cell": {"a": 6.659, "b": 6.614, "c": 8.458, "alpha": 94.16, "beta": 100.94, "gamma": 97.83}, "sites": [["C", "2i", 0.0413, 0.1673, 0.4026], ["C", "2i", 0.1201, 0.8283, 0.4921], ["C", "2i", 0.2106, 0.0442, 0.4676], ["C", "2i", 0.2795, 0.4357, 0.9976], ["C", "2i", 0.3938, 0.6368, 0.0905], ["C", "2i", 0.4263, 0.2798, 0.9849], ["H", "2i", -0.0059, 0.3013, 0.0021], ["H", "2i", 0.0375, 0.9042, 0.7181], ["H", "2i", 0.0459, 0.7457, 0.3733], ["H", "2i", 0.1423, 0.3786, 0.2762], ["H", "2i", 0.2074, 0.4657, 0.8751], ["H", "2i", 0.2447, 0.581, 0.52], ["H", "2i", 0.2927, 0.8754, 0.193], ["H", "2i", 0.3002, 0.1203, 0.584], ["H", "2i", 0.2914, -0.0068, 0.959], ["H", "2i", 0.4528, 0.6101, 0.2167], ["H", "2i", 0.4726, 0.1317, 0.3905], ["H", "2i", 0.489, 0.2437, 0.1078], ["O", "2i", 0.1245, 0.354, 0.0787], ["O", "2i", 0.1318, 0.3711, 0.3902], ["O", "2i", 0.254, 0.783, 0.0899], ["O", "2i", 0.2831, 0.7254, 0.565], ["O", "2i", 0.3183, 0.0998, 0.8886], ["O", "2i", 0.3445, 0.0326, 0.3555]], "relaxed_in": "r²SCAN+rVV10", "starting_structure": "a measured one from the Crystallography Open Database"}, "ground_state": {"method": "r²SCAN+rVV10", "program": "dft", "energy_above_hull_meV_per_atom": 187, "magnetic_order": "none"}, "notes_on_the_results": {"notes": ["Without the coupling, neither edge is a threefold level that lies clear of the other bands, so no split-off energy is given.", "The remaining notes are on the crystal's structure and ground state.", "Another structure of this formula, a measured one (COD 5000199) in space group P2_12_12_1, made of separate C₃H₆O₃ molecules, lies 37 meV per atom below the crystal."]}, "run_times": {"this_property": ["r²SCAN single point, 2 runs (48 atoms): 10 s (30 k-points) and 15 s (120 k-points) on 16 vCPUs (Intel Xeon).", "r²SCAN single point with band energies, 3 runs (48 atoms, 30 k-points): from 11 s (bands at 30 k-points) to 18 s (bands at 52 k-points) on 16 vCPUs, summing to 43 s.", "r²SCAN+SOC single point with band energies (48 atoms, 30 k-points, with a search for the band edges over many further k-points): 33 s on 16 vCPUs (Intel Xeon).", "Together these used 27 vCPU-minutes."]}}